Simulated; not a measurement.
{"formula": "Sm(IO3)3", "space_group": "P2_1/c", "property": "point defect", "of": {"defect": "Y on Sm's site"}, "method": {"name": "HSE06 supercell at one k-point, with the atoms held where r²SCAN left them after a search in PBEsol, and corrected for its size", "program": "VASP 6.6.1, with our DFT code for the band gap and the permittivities, and pydefect 0.10.1 for the correction"}, "notes": ["Charges from +2 to −2 were calculated, in a supercell of 104 atoms whose images lie 11.2 Å apart. There, at one mean-value k-point, away from Γ, VASP relaxed 19 defect structures with PBEsol, and then, with r²SCAN, the best at each charge that the defect held. A relaxation stops, often at its first step in the second functional, once it is predicted to gain under 4 meV more in the first or 8 meV in the second, and that gain is counted. One that runs out of steps may have up to 50 meV left. The size correction (after Kumagai and Oba) uses a static permittivity of 7.9 to 9.7 by axis.", "An electron that might trap itself beside it wasn't sought.", "The remaining notes are on the crystal's structure and ground state.", "Sm is calculated as trivalent, with its 4f electrons held in the core, so their moment and levels are left out. Its PAW file is pslibrary's, regenerated with an added f projector that was set by agreement with VASP.", "Sm's empty 4f level may really lie below the conduction band, and narrow the gap.", "The gap in r²SCAN is usually too narrow, unless a real 4f level lies inside it.", "The ground state's values with spin–orbit coupling are our DFT code's without it, plus the changes that VASP finds in r²SCAN, since our DFT code can't add it with our PAW files that hold 4f electrons in the core."], "caution": "Some of these results are doubtful; see the notes after them.", "values": {"stable_charges": null, "transition_levels": null}, "structure": {"cell": {"a": 7.205, "b": 8.596, "c": 13.499, "beta": 99.6}, "sites": [["Sm", "4e", 0.1736, 0.2433, 0.1444], ["I", "4e", 0.1692, 0.7061, 0.112], ["I", "4e", 0.2681, 0.0223, 0.8904], ["I", "4e", 0.3282, 0.544, 0.8578], ["O", "4e", 0.0224, 0.5232, 0.3873], ["O", "4e", 0.0283, 0.1691, 0.4864], ["O", "4e", 0.1478, 0.6919, 0.825], ["O", "4e", 0.1586, 0.5274, 0.1824], ["O", "4e", 0.233, 0.2086, 0.8256], ["O", "4e", 0.3207, 0.0792, 0.0205], ["O", "4e", 0.338, 0.0285, 0.2327], ["O", "4e", 0.3627, 0.6641, 0.0466], ["O", "4e", 0.4745, 0.1727, 0.6354]], "relaxed_in": "r²SCAN", "starting_structure": "a calculated one from the Materials Project"}, "ground_state": {"method": "r²SCAN", "program": "our DFT code", "energy_above_hull_meV_per_atom": 6, "magnetic_order_without_4f_moments": "none"}, "notes_on_the_results": {"notes": ["VASP then ran HSE06 on five of the defect's structures and on the perfect cell, with the atoms held. Those are the states that were stable in r²SCAN or might become so, and the hybrid hasn't tested any other charge. The valence-band top is the perfect cell's highest level, moved by r²SCAN's step from its k-point to the true top, and the gap of 5.0 eV is HSE06's by our DFT code. These values leave out spin–orbit coupling, which narrows the ground state's gap by 0.04 eV. The 4f electrons of Sm are held in the core, so any band edge, level or trapping that they would bring is left out.", "Its levels in HSE06 aren't settled, since the study in r²SCAN, with self-interaction taken out, traps a hole on it, and the hybrid binds it less than that study does, and by under 0.6 eV if at all, on a structure from that study.", "Counting from the valence-band top, the study from r²SCAN's energies, in the same gap, has (+1/0) at 0.85 eV; (0/−2) at 3.71 eV. That study's energy at a charge of +1 isn't plain r²SCAN's, whose self-interaction tends to spread a carrier. The trapped hole's energy is taken from its orbital, as calculated in the same structure without that carrier. Not all of that study's levels are settled.", "These further numbers aren't settled. By HSE06's own states, at +2, +1, 0, −1 and −2, (+2/+1) lies 0.19 eV above the valence-band top, (+1/0) lies 0.28 eV above the valence-band top and (0/−2) lies 1.23 eV below the conduction-band bottom.", "The remaining notes are on the crystal's structure and ground state.", "The crystal lies 6 meV per atom above another structure of this formula, one built by analogy with a form of PrI₃O₉, in space group P2_1/c too but with its atoms arranged differently."], "on_the_method": {"known_error": "This sort of defect wasn't checked systematically, but donors' levels deeper than 0.1 eV were 0.3 eV from measured ones on average, and anion vacancies' 0.5 eV."}}, "run_times": {"this_property": ["Our DFT code, r²SCAN single point (52 atoms, 18 k-points): 10 s on 16 vCPUs (AMD EPYC).", "Our DFT code, HSE06 single point with band energies (52 atoms, 8 k-points, bands at 1 k-point): 6.9 min on 32 vCPUs (Intel Xeon).", "Our DFT code, r²SCAN single point with band energies (52 atoms, 24 k-points, bands at 4 k-points): 12 s on 16 vCPUs (AMD EPYC).", "Our DFT code, r²SCAN DFPT Γ-point phonons, permittivity and Born charges with their ground state (52 atoms, 18 k-points): 83 min on 16 vCPUs (AMD EPYC).", "pydefect, finite-size charge corrections, 28 runs: 2 to 5 s each on 4 vCPUs, summing to 65 s.", "Its runs, timed or not, include those on the perfect crystal, and the semilocal search for the defect's structures."]}}